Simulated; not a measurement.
{"material": "amorphous Al₃₉Zn₃₅In₂₆ oxide", "nominal_atomic_percent": {"Al": 16.77, "In": 11.18, "O": 56.99, "Zn": 15.05}, "how_its_cells_were_made": "The learned potential PET-MAD-S 1.6 cooled 6 melts of about 100 atoms (starting temperature 3100 to 3500 K) at 67 to 77 K/ps, with its pressure corrected to DFT's, to 45% of their starting temperature, and then to 300 K in a few ps. VASP, in r²SCAN+rVV10 without spin, then relaxed each glass's atoms and volume at 0 K. Springs kept the hot anions from pairing. So fast a quench leaves more disorder than a real glass has, and the composition may really crystallise or unmix.", "cell": "Number 3 of 6. One cell's values scatter about the glass's.", "atoms_in_the_cell": {"Al": 17, "In": 11, "O": 57, "Zn": 15}, "structure": {"method": "A learned potential's quench, last relaxed in r²SCAN+rVV10 by our DFT code.", "cubic_cell_side_angstrom": 10.668, "positions_angstrom": {"Al": [[4.5, 6.46, 8.65], [6.11, 3.87, 5.37], [3.22, 0.65, 4.54], [4.9, 1.13, 9.43], [7.38, 1.87, 3.37], [5.3, 4.26, 2.39], [1.66, 6.56, 1.69], [8.93, 10.48, 5.63], [4.66, 8.44, 5.06], [0.85, 10.66, 6.7], [9.54, 6.4, 1.41], [7.39, 6.0, 7.04], [9.97, 7.66, 6.21], [1.16, 10.1, 9.86], [6.06, 3.89, 8.64], [2.33, 7.65, 6.55], [3.92, 8.47, 0.45]], "In": [[2.49, 2.16, 1.27], [9.93, 3.55, 1.96], [3.51, 2.66, 6.89], [9.96, 8.69, 3.21], [3.1, 5.24, 4.57], [6.89, 9.42, 2.77], [7.28, 2.47, 0.32], [8.92, 2.99, 6.49], [6.65, 8.93, 7.82], [6.71, 6.49, 0.23], [7.39, 6.44, 3.65]], "O": [[2.35, 4.17, 6.18], [8.98, 5.3, 2.76], [6.15, 8.07, 4.22], [10.23, 3.29, 8.07], [7.35, 2.63, 5.03], [6.19, 0.55, 3.61], [2.35, 6.14, 0.07], [10.35, 4.06, 5.34], [6.28, 2.18, 9.12], [6.53, 3.0, 2.29], [5.24, 9.32, 1.33], [4.91, 4.31, 4.15], [9.93, 1.22, 5.9], [9.04, 1.86, 2.81], [0.83, 6.82, 6.22], [4.43, 4.73, 8.91], [9.3, 3.0, 10.67], [4.46, 1.58, 5.36], [1.9, 3.15, 10.17], [10.2, 9.4, 6.25], [0.17, 5.82, 8.7], [7.24, 0.5, 1.1], [8.63, 7.25, 7.28], [0.95, 2.58, 2.77], [3.57, 7.1, 5.4], [1.85, 1.11, 5.6], [8.16, 7.78, 2.05], [4.86, 7.25, 10.2], [5.43, 3.63, 6.93], [2.11, 9.36, 6.85], [4.37, 1.52, 0.37], [9.39, 7.2, 4.61], [5.45, 10.15, 9.13], [0.86, 0.65, 0.47], [2.88, 7.94, 1.79], [0.73, 10.1, 3.33], [3.61, 1.21, 8.27], [0.15, 7.58, 1.73], [0.26, 5.2, 1.17], [2.83, 9.39, 9.98], [3.73, 3.98, 1.69], [7.11, 5.37, 5.42], [7.49, 10.48, 6.62], [3.01, 7.11, 8.06], [5.97, 6.78, 7.71], [6.04, 5.83, 2.12], [3.18, 0.86, 2.78], [1.62, 5.86, 3.36], [0.22, 8.63, 9.59], [6.62, 4.45, 10.29], [5.03, 9.32, 6.55], [8.77, 6.16, 10.51], [7.51, 8.36, 9.65], [8.55, 10.0, 3.99], [3.62, 9.62, 4.34], [0.77, 0.44, 8.43], [7.72, 4.46, 7.86]], "Zn": [[9.14, 4.53, 9.32], [0.34, 2.07, 9.44], [0.96, 4.78, 10.09], [3.55, 4.53, 10.56], [2.45, 9.48, 2.77], [3.6, 9.88, 8.03], [0.61, 2.38, 4.72], [1.54, 7.28, 9.34], [10.53, 5.59, 4.18], [5.0, 0.64, 1.95], [5.91, 0.41, 5.68], [0.68, 4.79, 7.07], [6.71, 9.81, 10.6], [9.32, 7.66, 9.29], [10.63, 0.8, 2.24]]}}, "density": {"method": "The volume that VASP's r²SCAN+rVV10 gave after the learned potential's quench.", "known_error": "It was 4% from the measured density (root mean square) in 45 oxide glasses and dense films.", "g_per_cm3": 4.94}, "thermal_conductivity": {"method": "Calculated by the harmonic theory of Allen and Feldman, in r²SCAN+rVV10 without spin, by our plane-wave PAW DFT code. That relaxed the cell's atoms again at its volume, to 0.003 eV/Å, and found its force constants by perturbation theory, at 500 eV and Γ. They were interpolated to 4×4×4 wavevectors, with the long-ranged forces of the Born charges. A mode's diffusivity sums its couplings to the others by the heat flux, and we gave that sum's delta function a Gaussian's standard deviation of 1.2 meV, which is four spacings of the lower half of the modes. The modes have Bose–Einstein statistics, and the structure is frozen at every temperature. Anharmonicity, the long free paths of sound waves, any electrons' heat and a film's interfaces are left out.", "known_error": "It usually reads low, and it failed its check on films. For about 55 bulk oxide glasses at room temperature, it gave a median 0.8 of the measured value, and 0.65 to 1.1 for eight in ten. About a quarter of those were measured as diffusivities, which we multiplied by our own heat capacities. For 19 oxide and nitride films the median was 0.8 too, but that range was 0.5 to 1.6, and it predicted the changes between one laboratory's films no better than assuming none. In–Zn and In–Ga–Zn oxides read 0.45 to 0.75, and no oxide of Hf or Zr could be checked. Other temperatures are nearly unchecked, and the cold values can be much lower still, as Si₃N₄'s was at 100 K.", "at_300_k_w_per_m_k": 0.807, "along_x_y_and_z_at_300_k_w_per_m_k": [0.835, 0.772, 0.814], "by_temperature_w_per_m_k": {"100 K": 0.421, "150 K": 0.573, "200 K": 0.679, "250 K": 0.754, "300 K": 0.807, "400 K": 0.874, "500 K": 0.911, "600 K": 0.934}}, "dielectric_response": {"method": "Perturbation theory in r²SCAN+rVV10 by our DFT code, on a shifted 2×2×2 mesh, with the ions' part from the harmonic modes at Γ. One soft mode can dominate that part in a cell.", "known_error": "These weren't themselves checked against measurements. In 356 oxide cells both constants were a median 2% above those of a method in VASP, whose static constant erred by about 25% against measured oxides. That one was 1.6 to 1.8 times too high for five of nine films with much La or Zr, and only 0.4 to 0.6 of the four highest measured constants, those of Nb₂O₅, SrTa₂O₆, LaLuO₃ and a bismuth borate.", "electronic_dielectric_constant": 3.54, "static_dielectric_constant": 11.2, "mean_born_charges_e": {"Al": 2.77, "In": 3.12, "O": -1.97, "Zn": 2.07}}, "run_times": ["r²SCAN+rVV10 relaxation, perturbation theory with a field and Allen–Feldman sums in our DFT code (100 atoms): 462 s on 16 vCPUs (AMD EPYC)."]}